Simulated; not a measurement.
{"formula": "Ca3SiO", "space_group": "Pnma", "property": "doping limits", "method": {"name": "r²SCAN supercells of the charged native defects, at one k-point, corrected for their size, and set against HSE06's band edges", "program": "VASP 6.6.1, with our DFT code for the band edges and the permittivity, and pydefect 0.10.1 for the correction", "known_error": "Where two crystals' limits differed by 0.75 eV or more, the one with the lower value had reached the higher measured carrier density in 26 of 26 p-type pairs, mostly against three oxides, and 36 of 47 n-type ones, and in wide gaps the limits can be too hopeful by 0.7 eV or more."}, "notes": ["A limit is the Fermi level at which the first of these native defects costs nothing, and says nothing of whether a dopant dissolves or is shallow."], "caution": "The crystal's structure or ground state is in some doubt; see the notes after the results.", "structure": {"cell": {"a": 6.638, "b": 9.396, "c": 6.656}, "sites": [["Ca", "4c", -0.0016, 0.25, 0.035], ["Ca", "8d", 0.2366, 0.5177, 0.2634], ["Si", "4c", 0.0055, 0.25, 0.5009], ["O", "4a", 0, 0, 0]], "relaxed_in": "r²SCAN", "starting_structure": "a measured one from the Crystallography Open Database"}, "values": {"host_band_gap_eV": 0.61, "p_type_limit_above_valence_band_eV": -0.81, "n_type_limit_below_conduction_band_eV": -0.47, "growth_for_these_limits": "the best for each doping"}, "ground_state": {"method": "r²SCAN", "program": "our DFT code", "energy_above_hull_meV_per_atom": 0, "magnetic_order": "none"}, "notes_on_the_results": {"notes": ["The limits are from vacancies of Ca, Si and O; interstitial Ca, Si and O; the antisites O on Si, O on Ca, Si on Ca, Ca on O, Ca on Si and Si on O. Net charges are in brackets, with any spin. With its electrons paired, each is taken at its usual charges, or, if it has none, at growing charges of both signs, up to one that is too great for it, and beyond 4 only as far as its ions' full charges lead. Unpaired electrons are tried where one of those states has a level for them. A listed state needn't be the defect's stable one anywhere in the gap, and at a high charge may include carriers that the host traps beside it. The supercell has 80 atoms, and its images lie 13.3 Å apart. There, at one mean-value k-point, away from Γ, VASP relaxed 107 defect structures with PBEsol, and then, with r²SCAN, each defect's best at each charge that it held. A relaxation stops, often at its first step in the second functional, once it is predicted to gain under 4 meV more in the first or 8 meV in the second, and that gain is counted. One that runs out of steps may have up to 50 meV left. The size correction (after Kumagai and Oba) uses a static permittivity of 28 to 32 by axis, from our DFT code's perturbation theory with r²SCAN. That functional gives this crystal a direct gap of only 0.33 eV, so the permittivity is a rough one, from a coarse k-mesh that avoids the points of high symmetry.", "Aligned by the mean electrostatic potential, HSE06's valence-band top lies 0.17 eV below r²SCAN's, and its conduction-band bottom 0.11 eV above r²SCAN's, whose gap is 0.33 eV with the supercell's settings. The chemical potentials are bounded by the crystal's competing phases, calculated in our DFT code with r²SCAN at 0 K, and by O₂ at 1000 K and 1 bar, with free energies from CODATA and the NIST-JANAF tables. Any lower form of its own formula is ignored.", "p-type limit: −0.81 eV, counted from the valence-band top into the gap, and so inside the band. Only with the Fermi level there would the Si vacancy (2+) cost nothing. This is in the growth that favours p-type doping most, with chemical potentials, counted from the elements at 0 K, of −0.54 eV for Ca, −0.68 eV for Si and −5.89 eV for O, in equilibrium with solid CaO from the Materials Project and solid CaSi from the Materials Project.", "In that growth, with the Fermi level at the valence-band top, the formation energies, in the order in which the donors would pin it, are 1.62 eV for the Si vacancy (2+), 4.61 eV for interstitial Si (4+), 4.69 eV for Ca on Si (4+), 1.34 eV for the O vacancy (+, spin 1/2), 4.08 eV for interstitial Si (3+, spin 1/2), 2.88 eV for O on Si (2+), 4.58 eV for Ca on Si (3+, spin 1/2), 3.12 eV for interstitial Si (2+), 5.91 eV for Ca on O (3+, spin 1/2), 4.33 eV for interstitial Ca (2+), 4.66 eV for Ca on Si (2+, spin 1), 9.68 eV for Ca on O (4+), 5.48 eV for Ca on O (2+), 2.83 eV for O on Si (+, spin 1/2) and 4.96 eV for Ca on Si (+, spin 1/2). Where a defect costs more at a greater charge, by these energies it never takes that charge with the Fermi level in the gap. Around the Si vacancy (2+), its 12 nearest Ca (at first 3.10 to 3.56 Å away) move about 0.1 Å outwards.", "n-type limit: −0.47 eV, counted from the conduction-band bottom into the gap, and so inside the band. Only with the Fermi level there would the Ca vacancy (2−) cost nothing. This is in the growth that favours n-type doping most, with chemical potentials, counted from the elements at 0 K, of 0.00 eV for Ca, −1.76 eV for Si and −6.44 eV for O, in equilibrium with elemental Ca and solid CaO from the Materials Project.", "In that growth, with the Fermi level at the conduction-band bottom, the formation energies, in the order in which the acceptors would pin it, are 0.93 eV for the Ca vacancy (2−), 4.11 eV for Si on Ca (4−), 4.96 eV for O on Ca (4−), 2.49 eV for interstitial Si (2−), 4.10 eV for Si on Ca (3−, spin 1/2), 3.51 eV for O on Ca (2−), 4.48 eV for Si on Ca (2−), 4.87 eV for Si on O (2−), 2.85 eV for interstitial Si (−, spin 1/2), 4.49 eV for Si on Ca (−, spin 1/2) and 5.18 eV for Si on O (−, spin 1/2). Where a defect costs more at a greater charge, by these energies it never takes that charge with the Fermi level in the gap. For a lower form of O on Ca (2−) and a lower form of O on Ca (4−) there is only a rough estimate from PBEsol, by which each would pin the Fermi level later. Around the Ca vacancy (2−), its 2 nearest O (at first 2.36 Å away) move about 0.05 Å outwards.", "The O vacancy (2+), the Si vacancy (4+), the Si vacancy (3+), interstitial Si (+), O on Ca (2+), Si on Ca (2+), Si on Ca (+), Ca on Si (6+) and Ca on Si (5+) are left out, since each doesn't hold that charge here, and takes electrons from the valence band or from distant atoms. The Si vacancy (4−), the Si vacancy (2−), the Si vacancy (3−), the Si vacancy (−), interstitial O (2−), interstitial O (−), interstitial Si (4−), interstitial Si (3−), O on Ca (3−), Si on Ca (6−), Si on Ca (5−), Ca on O (2−), Ca on O (−), Ca on Si (2−) and Ca on Si (−) are left out, since each doesn't hold that charge here, and gives electrons to the conduction band or to distant atoms. Whether a defect holds a charge was tested only in PBEsol or r²SCAN, so a state that is left out might be held with the Fermi level between r²SCAN's band edge and HSE06's. Both limits lie beyond r²SCAN's own band edges, so such a state could pin the Fermi level sooner. A hole or an electron in a wide orbital that is made of a band's own states is taken to move with that band's edge from r²SCAN to HSE06. The formation energies above include that change, which is 0.35 eV for interstitial Si (4+) and 0.35 eV for interstitial Si (3+, spin 1/2). Far inside a band, a charge state that wasn't calculated can form first. So may one that the defect doesn't hold at the band's edge. Such a limit can therefore be too hopeful, by up to about 1 eV.", "The remaining notes are on the crystal's structure and ground state.", "In r²SCAN, a gap as narrow as this crystal's is often half the real one, or less."]}, "run_times": {"this_property": ["Our DFT code, r²SCAN single point (20 atoms, 24 k-points): 11 s on 4 vCPUs (AMD EPYC).", "Our DFT code, HSE06 single point (20 atoms, 32 k-points): 1.8 min on 16 vCPUs (AMD EPYC).", "Our DFT code, r²SCAN single point with band energies (20 atoms, 54 k-points, bands at 4 k-points): 20 s on 4 vCPUs (AMD EPYC).", "Our DFT code, r²SCAN DFPT permittivity and Born charges with their ground state (20 atoms, 24 k-points): 2.4 min on 16 vCPUs (AMD EPYC).", "Our DFT code, r²SCAN DFPT Γ-point phonons with their ground state (20 atoms, 24 k-points): 23 min on 16 vCPUs (AMD EPYC).", "pydefect, finite-size charge corrections, 136 runs: 2 to 4 s each on 4 vCPUs, summing to 5.5 min.", "Its runs, timed or not, include those on the perfect crystal, and any on an element, but not those behind its hull of competing phases."]}}